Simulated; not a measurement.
{"property": "segregation of a dopant, solute or vacancy to a planar fault", "host": "Au", "host_structure": "fcc", "fault": "coherent twin boundary on (1 1 1)", "guest": "Si on a site of Au", "series": ["Guests on sites of Au at the coherent twin boundary on (1 1 1) in fcc Au"], "definition": "A segregation energy is that of the cell with the guest at a site, less that with it at the reference, 7.2 Å from the fault's middle. A negative one means that the fault binds the guest.", "method": "r²SCAN in VASP 6.6.1, with plane waves and PAW, in a fixed periodic cell of 168 sites, in which the faults lie 17 Å apart and the guest 10.1 Å from its images. The learned potential PET-MAD, which knows no charge, relaxed 12 starts, with the guest or its neighbours pushed off each site. r²SCAN relaxed every atom, from each ideal site, with no shake to break a start's symmetry. It took the PAW files Au and Si, and our own optimiser moved the atoms. Any Bader charges are critic2's, on VASP's grid, and any moments are within the PAW spheres. The plane waves had a cutoff of 350 eV, with Gaussian smearing of 0.2 eV, and energies are taken to zero width. It was relaxed on 4×4×1 k-points, and its energy is on 6×6×2. Each final structure was run with and without spin, on the coarser mesh, and the lower state kept. PBEsol and RPBE repeated the main sites as single points on r²SCAN's structures, at 350 and 350 eV. The structures were scaled by 0.989 for PBEsol and 1.017 for RPBE, which brings the pure host to that functional's own volume. There is no spin–orbit coupling, and no vibration or temperature. Neighbours are listed out to 3.56 Å, or to 1.22 times the nearest one's distance if that is more. The clean fault's and the perfect crystal's values are from smaller cells, with their own meshes and cutoffs.", "known_errors": "No segregation energy has been checked directly. The changes that they imply in an intrinsic fault's energy missed their check against four measured alloys of Cu and Ag, with 5 to 10% of solute: all fell, as measured, but the median error was 75% (8 mJ/m²), and the three of Cu fell too far. Wider or longer cells, or denser k-meshes, moved the energies of ten substitutional solutes in nonmagnetic elemental metals by 0.005 eV (5%) on average, and at most by 0.02. Larger cells weren't tried in compounds. A search with three times the starts and no symmetry changed one of 13 cases drawn at random, none of them an interstitial, by over 0.01 eV. That was Ni in TiN, by 0.06, which can leave its site in several directions. A metal's expansion is an estimate, corrected by the finer mesh's stress and a guessed stiffness, and can differ by 0.05 Å from its relaxed structure's. Any checks and tests that are quoted were made in another program, our DFT code, on like cells. On six nonmagnetic solutes in metals, the two programs' segregation energies differed on average by 0.005 eV (6%) in r²SCAN, and 0.006 (9%) in PBEsol and RPBE.", "segregation_energy_on_the_site_nearest_the_fault's_middle_eV": {"r2SCAN": -0.022, "PBEsol": -0.038, "RPBE": -0.017}, "agreement": "The methods agree on the sign. They span 0.021, or 82% of their mean size.", "sites": [{"height_ang": 0.0, "segregation_energy_eV": {"r2SCAN": -0.022, "PBEsol": -0.038, "RPBE": -0.017}, "r2SCAN": {"without_the_guest": {"stacking": "hexagonal", "neighbours_ang": "6 Au at 2.918, 6 Au at 2.928"}, "neighbours_ang": "6 Au at 2.879, 6 Au at 2.889", "move_off_the_site_ang": 0.0, "bader_charge_e": 0.6, "segregation_on_the_coarser_mesh_eV": -0.028}}, {"height_ang": -2.39, "segregation_energy_eV": {"r2SCAN": -0.013, "PBEsol": -0.032, "RPBE": -0.009}, "r2SCAN": {"without_the_guest": {"stacking": "cubic", "neighbours_ang": "9 Au at 2.918, 3 Au at 2.928"}, "neighbours_ang": "9 Au at 2.884, 3 Au at 2.890", "move_off_the_site_ang": 0.0, "bader_charge_e": 0.6, "segregation_on_the_coarser_mesh_eV": -0.007}}, {"height_ang": -4.78, "segregation_energy_eV": {"r2SCAN": -0.002}, "r2SCAN": {"without_the_guest": {"stacking": "cubic", "neighbours_ang": "12 Au at 2.918"}, "neighbours_ang": "3 Au at 2.872, 9 Au at 2.884", "move_off_the_site_ang": 0.01, "bader_charge_e": 0.6, "segregation_on_the_coarser_mesh_eV": -0.001}}, {"height_ang": -7.16, "role": "the reference", "stands_at_eV": 0.0, "r2SCAN": {"without_the_guest": {"stacking": "cubic", "neighbours_ang": "12 Au at 2.918"}, "neighbours_ang": "6 Au at 2.878, 6 Au at 2.883", "move_off_the_site_ang": 0.0, "bader_charge_e": 0.6}}], "change_in_the_fault's_energy_for_each_percent_of_those_sites_mJ_per_m2": {"about": "It's an estimate for dilute guests spread at random, with no segregation. One part sums the energies on the 3 atomic planes of Au nearest the fault, and is uncertain by about 0.3, from the reference alone. The other is from the clean fault's energies in our DFT code under biaxial strains of ±2%, as each per cent changes the lattice by −0.036%, taken as alike along all axes.", "r2SCAN": -1.3, "its_parts": {"from_the_sites": -1.0, "from_the_lattice": -0.3}}, "relaxation_volume_at_the_reference_from_the_cell's_pressure_r2SCAN_ang3": -1.9, "clean_fault_r2SCAN": {"energy_mJ_per_m2": 14.7, "expansion_along_the_normal_ang": 0.02, "volume_for_each_site_ang3": 17.6}, "perfect_crystal_r2SCAN": {"space_group": "Fm-3m (225)", "unstrained_cell_to_which_the_indices_refer": {"a_ang": 4.127, "b_ang": 4.127, "c_ang": 4.127, "alpha": 90.0, "beta": 90.0, "gamma": 90.0}, "bulk_modulus_at_fixed_shape_and_sites_GPa": 155}, "structures_r2SCAN": {"about": "The atoms are those nearest the guest, in Å from it, with z along the fault's normal.", "cell_ang": [[8.754, -5.054, 0.0], [0.0, 10.108, 0.0], [0.0, 0.0, 33.417]], "at_a_height_of_0.0_ang": ["Si 0.000 0.000 0.000", "Au 1.440 0.831 -2.350", "Au 1.440 0.831 2.350", "Au 0.000 -1.663 -2.350", "Au 0.000 -1.663 2.350", "Au -1.440 0.831 -2.350", "Au -1.440 0.831 2.350", "Au 1.440 2.505 0.000", "Au 2.889 -0.006 0.000", "Au -1.450 -2.499 0.000", "Au 1.450 -2.499 0.000", "Au -2.889 -0.006 0.000", "Au -1.440 2.505 0.000", "Au -2.930 -1.691 -2.398", "Au -2.930 -1.691 2.398", "Au 2.930 -1.691 -2.398", "Au 2.930 -1.691 2.398", "Au 0.000 3.383 -2.398", "Au 0.000 3.383 2.398", "Au 4.372 2.524 0.000", "Au 0.000 -5.048 0.000", "Au -4.372 2.524 0.000", "Au -1.456 -0.841 -4.761", "Au -1.456 -0.841 4.761", "Au 1.456 -0.841 -4.761", "Au 1.456 -0.841 4.761", "Au 0.000 1.682 -4.761", "Au 0.000 1.682 4.761", "Au 2.912 3.367 -2.393", "Au 2.912 3.367 2.393"], "at_the_reference": ["Si 0.000 0.000 0.000", "Au -1.439 -0.831 2.349", "Au 1.439 -0.831 2.349", "Au 0.000 1.662 2.349", "Au 1.439 0.831 -2.351", "Au 0.000 -1.661 -2.351", "Au -1.439 0.831 -2.351", "Au 1.442 2.497 -0.001", "Au 2.883 0.000 -0.001", "Au -1.442 -2.497 -0.001", "Au 1.442 -2.497 -0.001", "Au -2.883 0.000 -0.001", "Au -1.442 2.497 -0.001", "Au 2.937 1.695 2.393", "Au 0.000 -3.391 2.393", "Au -2.937 1.695 2.393", "Au -2.936 -1.695 -2.397", "Au 2.936 -1.695 -2.397", "Au 0.000 3.391 -2.397", "Au -4.368 -0.834 2.374", "Au -2.906 -3.366 2.374", "Au 2.906 -3.366 2.374", "Au 4.368 -0.834 2.374", "Au -1.462 4.199 2.374", "Au 1.462 4.199 2.374", "Au 1.457 0.841 4.754", "Au 2.906 3.365 -2.379", "Au 4.368 0.834 -2.379", "Au -1.461 -4.199 -2.379", "Au 0.000 -1.682 4.754"]}, "run_times": ["r²SCAN relaxation of the perfect crystal, in VASP (1 atoms): 424 s on 16 vCPUs (AMD EPYC).", "r²SCAN relaxation of a fault, with single points of it and of the perfect crystal, in VASP (14 atoms): 2,223 s on 32 vCPUs (AMD EPYC).", "a search of a guest's sites and forms on the learned potential PET-MAD (168 atoms): 49 s on 16 vCPUs (AMD EPYC).", "r²SCAN runs of the wide cell without a guest, in VASP, 2 runs (168 atoms): 5,362 to 20,557 s each on 32 vCPUs (AMD EPYC).", "r²SCAN relaxation and single point of a guest at one site, in VASP, 4 runs (168 atoms): 11,574 to 15,517 s each on 32 vCPUs (AMD EPYC, Intel Xeon).", "PBEsol search for the perfect crystal's volume, in VASP (1 atoms): 59 s on 16 vCPUs (Intel Xeon).", "PBEsol single points on r²SCAN's structures, in VASP, 3 runs (168 atoms): 6,448 to 8,027 s each on 32 vCPUs (AMD EPYC, Intel Xeon).", "RPBE search for the perfect crystal's volume, in VASP (1 atoms): 77 s on 16 vCPUs (Intel Xeon).", "RPBE single points on r²SCAN's structures, in VASP, 3 runs (168 atoms): 6,464 to 8,019 s each on 32 vCPUs (AMD EPYC)."]}